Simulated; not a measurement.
{"formula": "Sr2NiAuP2", "space_group": "P-6m2", "property": "plasma frequency and Fermi velocity", "method": {"name": "r²SCAN", "program": "The DFT code and BoltzTraP2 26.3.1", "known_error": "In our tests on 28 metals, its plasma frequencies missed the measured ones by 13% in the median and were mostly too high, most of all in the magnets Fe and FeSn, at 1.7 and 2.6 times the measured."}, "notes": ["BoltzTraP2 interpolated the bands from 312 irreducible k-points. The sums over the Fermi surface are at 300 K, without spin–orbit coupling. The plasma frequency is Drude's, unscreened. All electrons are taken to have one mean free path λ, which isn't calculated. Correlations that make electrons heavier are left out."], "values": {"plasma_frequency_eV": 3.51, "rms_fermi_velocity_1e5_m_per_s": 6.16, "resistivity_times_mean_free_path_1e-16_ohm_m2": 27.1, "lowest_plasma_frequency_eV": 0.25, "highest_plasma_frequency_eV": 4.29, "resistivity_times_mean_free_path_along_best_axis_1e-16_ohm_m2": 18.3, "resistivity_times_mean_free_path_along_worst_axis_1e-16_ohm_m2": 938}, "structure": {"cell": {"a": 4.126, "c": 8.814}, "sites": [["Sr", "2g", 0, 0, 0.2359], ["Ni", "1c", "1/3", "2/3", 0], ["Au", "1f", "2/3", "1/3", 0.5], ["P", "1d", "1/3", "2/3", 0.5], ["P", "1e", "2/3", "1/3", 0]], "relaxed_in": "r²SCAN", "starting_structure": "a calculated one from the Open Quantum Materials Database"}, "ground_state": {"method": "r²SCAN", "program": "dft", "energy_above_hull_meV_per_atom": 68, "magnetic_order": "none"}, "notes_on_the_results": {"notes": ["The plasma frequency is 4.29 eV in the ab plane and 0.25 along c, with a root mean square of 3.51. On their own k-mesh, these sums have 0.27 states per eV and atom at the Fermi level.", "The resistivity times λ is 18.3 × 10⁻¹⁶ Ω m² in the ab plane and 938 along c, with a harmonic mean of 27.1."]}, "run_times": {"this_property": ["r²SCAN single point with band energies, 2 runs (6 atoms, 500 k-points): 16 s (bands at 64 k-points) and 17 s (bands at 150 k-points) on 4 vCPUs (AMD EPYC).", "r²SCAN single point with band energies, 3 runs (6 atoms, 500 k-points): from 8 s to 8 s (both of those: bands at 320 k-points) on 16 vCPUs, summing to 24 s.", "BoltzTraP2, band interpolation and Boltzmann transport, 3 runs (6 atoms, 4 bands): from 3 s (150 irreducible k-points) to 6 s (64 irreducible k-points) on 4 vCPUs (AMD EPYC), summing to 13 s.", "Together these used 9.5 vCPU-minutes."]}}